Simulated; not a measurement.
{"formula": "Ag3AuCl8", "space_group": "C2/m", "property": "band gap", "method": {"name": "HSE06, without phonons or spin–orbit coupling", "program": "dft", "known_error": "We have no test on such magnets, and in our tests on 44 magnetic insulators of 3d metals HSE06 missed the measured gap by 0.7 eV on average."}, "notes": ["Whether the gap is direct is judged in the zone of the magnetic cell, which is twice as large as the crystal's primitive cell and folds its bands.", "HSE06 with spin–orbit coupling isn't set up here for magnets.", "Spin–orbit coupling, which is left out, may change this gap.", "The remaining notes are on the crystal's structure and ground state.", "Without a U, r²SCAN+rVV10 can turn an insulating oxide or halide with moments into a metal.", "r²SCAN+rVV10 can give a metal moments that are too large, or that the real one lacks, and can choose the wrong order."], "structure": {"cell": {"a": 12.929, "b": 7.351, "c": 6.775, "beta": 115.39}, "sites": [["Ag", "2a", 0, 0, 0], ["Ag", "4f", 0.25, 0.25, 0.5], ["Au", "2b", 0, 0.5, 0], ["Cl", "4i", 0.2412, 0, 0.2447], ["Cl", "4i", 0.2177, 0, 0.7129], ["Cl", "8j", -0.008, 0.2822, 0.2372]], "relaxed_in": "r²SCAN+rVV10", "starting_structure": "a calculated one from the Alexandria database"}, "values": {"band_gap_eV": 0.7, "gap_type": "indirect", "least_direct_gap_eV": 0.99, "band_gap_with_spin_orbit_eV": null, "sizes_of_the_largest_moments_within_atomic_spheres_μB": {"Ag": 0.4, "Cl": 0.25}}, "ground_state": {"method": "r²SCAN+rVV10", "program": "dft", "energy_above_hull_meV_per_atom": 15, "band_gap_eV": 0.0, "band_gap_with_spin_orbit_eV": 0.0, "magnetic_order": "antiferromagnetic"}, "notes_on_the_results": {"notes": ["The structure was relaxed as a metal's, since r²SCAN+rVV10 leaves it no gap."]}, "run_times": {"this_property": ["HSE06 single point with band energies, 3 runs (24 atoms, 30 k-points, spin-polarised): from 1.9 min to 2.4 min (both of those: bands at 7 k-points) on 32 vCPUs (Intel Xeon), summing to 6.4 min.", "PBEsol+U single point, 2 runs (24 atoms, 4 k-points, spin-polarised): 22 to 28 s each on 4 vCPUs (Intel Xeon).", "PBEsol+U search for the lowest filling of the orbitals (24 atoms, 4 k-points, spin-polarised, light settings): 18 min on 4 vCPUs (Intel Xeon).", "Together these used 4.6 vCPU-hours."]}}